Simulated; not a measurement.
{"material": "amorphous Ge₃₇Se₆₃", "family": "selector and phase-change alloys", "design": {"base": "Se", "second": "Ge", "second_percent": 37, "third": null, "third_percent": 0, "fourth": null, "fourth_percent": 0}, "nominal_atomic_percent": {"Ge": 37.0, "Se": 63.0}, "method": "One cell of this glass, which learned potentials quenched from the melt and DFT then relaxed. One cell's values scatter about the glass's. The melts were cooled under a load, which was chosen to bring six trial glasses near their measured densities. So fast a quench leaves more disorder than a real glass has, and the composition may really crystallise or unmix. VASP then calculated the cells in r²SCAN+rVV10 at one k-point, without spin. A cell counts as relaxed if no force is over 0.15 eV/Å. A learned potential proposes how the ions follow a strain or a field, and directions in which it slides are pinned. That can leave one cell's modulus a fifth too high. The moduli are Voigt's averages, an upper bound. Neighbours are counted within 0.4 Å of the sum of their covalent radii but not across four-membered rings, and their means are over the atoms. The mean bond length averages each kind of bond's median. The formation energy is from the elements' crystals and molecules, whose runs had their own cutoff and k-meshes, with no correction. The electrons' responses are plain r²SCAN's. The spectrum is of independent electrons on a finer mesh, with the empty bands raised by HSE06's shift. Tauc's line is fitted where α is 100,000 to 400,000 per cm. The index is at 1550 nm, from that spectrum alone. The index leaves out the defects' absorption, below the Tauc gap or under 0.25 eV in r²SCAN. A nearly gapless cell's index can be a fifth from the others'.", "check_against_measurements": {"summary": "Against measurements on chalcogenide films and glasses, this method's mean error, and its root-mean-square error in a change, were: density 3% low and 4% (32 cases, and 1 with no value); Young's modulus 14% low and 20% (32 cases); index 7% high and 11% (18 cases); dielectric constant κ 4% high and 24% (8 cases, and 2 with no value); Tauc gap 22% low and 29% (27 cases). Over amorphous materials of all sorts, they were 1% high and 2% for 50 bond lengths, and 1% high and 13% for 53 coordination numbers. Between like materials the Tauc gap did no better than predicting no change. There were too few cases to judge dielectric constant κ. No formation energy or thermal conductivity was compared.", "properties": {"density": {"bar": "met", "least_change_taken_as_resolved": "10%"}, "Young's modulus": {"bar": "missed, with an error in a change of 20%, against a bar of 13% and 44% for predicting no change", "least_change_taken_as_resolved": "22%"}, "refractive index": {"bar": "missed, with an error in a change of 11%, against a bar of 3.5% and 22% for predicting no change", "least_change_taken_as_resolved": "13%"}, "mean bond length": {"bar": "missed, with an error in a change of 2.7% among films, against a bar of 2% and 22% for predicting no change", "least_change_taken_as_resolved": "4%"}, "mean coordination number": {"bar": "missed, with an error in a change of 13% (15% among films), against a bar of 10% and 69% for predicting no change", "least_change_taken_as_resolved": "17%"}}, "failed": {"Tauc gap, between like materials": "an error in a change of 29%, against a bar of 9% and 24% for predicting no change"}}, "atoms_in_the_cell": {"Ge": 37, "Se": 63}, "density_g_per_cm3": 4.357, "youngs_modulus_gpa": 20.848, "mean_coordination": 2.7, "mean_bond_length_angstrom": 2.389, "formation_energy_ev_per_atom": -0.187, "static_dielectric_constant": 11.13, "refractive_index": 2.697, "tauc_gap_ev": 1.277, "bulk_modulus_gpa": 15.037, "shear_modulus_gpa": 8.215, "electronic_dielectric_constant": 6.952, "hse06_gap_between_levels_at_gamma_ev": 1.374, "failures": [], "structure_from_the_learned_potential": {"cubic_cell_side_angstrom": 14.193, "positions_angstrom": {"Ge": [[3.654, 1.078, 4.426], [11.988, 5.71, 0.982], [13.654, 10.563, 5.349], [10.43, 0.084, 9.997], [13.113, 9.287, 1.644], [3.212, 6.417, 12.067], [5.177, 6.628, 1.045], [10.36, 2.448, 4.472], [11.075, 10.735, 10.631], [8.389, 5.294, 14.098], [5.277, 10.169, 6.266], [9.017, 4.937, 11.132], [5.024, 8.468, 9.528], [0.161, 5.517, 12.99], [3.599, 11.863, 9.083], [10.344, 2.959, 1.84], [2.879, 14.149, 13.022], [13.966, 6.827, 5.999], [8.447, 11.034, 4.874], [6.005, 0.429, 0.014], [12.26, 2.647, 11.247], [1.917, 2.944, 11.574], [12.009, 12.421, 3.063], [1.079, 13.192, 3.303], [6.718, 7.991, 3.844], [11.808, 12.591, 12.831], [10.434, 14.094, 6.443], [4.528, 4.832, 4.219], [2.519, 1.013, 8.147], [12.712, 8.446, 8.203], [9.4, 3.462, 8.38], [0.618, 11.377, 0.17], [7.64, 12.152, 12.049], [1.935, 8.998, 7.528], [8.502, 13.955, 2.827], [1.404, 3.519, 5.649], [4.574, 0.439, 11.2]], "Se": [[6.159, 12.312, 14.062], [11.15, 8.45, 9.982], [4.954, 9.584, 4.021], [6.929, 8.153, 1.498], [0.518, 12.751, 5.624], [8.473, 6.898, 12.351], [7.135, 11.537, 6.804], [13.685, 4.727, 4.967], [0.266, 6.775, 8.361], [1.321, 8.391, 5.091], [7.446, 1.459, 1.534], [0.968, 10.559, 2.399], [8.584, 1.355, 9.166], [2.646, 11.803, 13.231], [10.578, 14.043, 1.791], [0.127, 4.136, 10.657], [9.796, 4.138, 6.159], [13.854, 10.487, 7.926], [3.245, 9.873, 10.35], [4.688, 6.23, 10.227], [9.719, 5.7, 1.874], [4.011, 7.94, 13.674], [9.194, 3.378, 12.946], [10.356, 0.231, 12.397], [12.411, 1.104, 9.285], [3.427, 6.147, 2.584], [3.653, 2.349, 9.896], [6.475, 1.465, 12.108], [8.463, 0.853, 4.984], [3.671, 13.126, 3.542], [7.18, 9.322, 9.869], [13.357, 7.061, 2.434], [8.752, 8.678, 4.806], [11.07, 10.295, 2.1], [7.477, 11.831, 2.853], [13.702, 9.483, 13.544], [3.246, 4.876, 6.244], [1.723, 13.299, 9.373], [6.658, 5.778, 4.725], [12.727, 3.526, 1.439], [13.342, 13.254, 0.351], [10.663, 11.853, 5.276], [5.572, 13.042, 9.735], [6.807, 9.85, 12.132], [4.965, 8.019, 7.219], [12.166, 1.067, 5.13], [3.287, 4.211, 13.021], [10.2, 10.785, 12.887], [4.376, 0.958, 6.738], [11.773, 7.739, 6.155], [9.828, 12.112, 9.146], [1.126, 7.305, 11.551], [7.59, 4.776, 9.243], [6.208, 4.581, 0.485], [3.808, 1.164, 0.602], [12.034, 6.442, 12.955], [0.653, 2.288, 7.547], [11.059, 4.569, 9.838], [3.337, 11.447, 6.746], [13.112, 11.887, 10.97], [1.57, 2.045, 3.813], [5.282, 2.648, 3.614], [0.85, 1.108, 12.585]]}}, "structure_relaxed_by_dft": {"cubic_cell_side_angstrom": 14.294, "positions_angstrom": {"Ge": [[3.544, 1.241, 4.463], [12.1, 5.747, 1.049], [13.82, 10.609, 5.586], [10.611, 0.086, 10.094], [13.288, 9.352, 1.599], [3.305, 6.298, 12.012], [5.262, 6.678, 0.879], [10.474, 2.399, 4.658], [11.334, 10.864, 10.774], [8.48, 5.283, 14.274], [5.277, 10.154, 6.476], [9.069, 5.001, 11.261], [5.234, 8.097, 9.619], [0.184, 5.493, 13.153], [3.004, 11.917, 9.543], [10.46, 2.949, 2.038], [2.899, 14.22, 13.05], [14.023, 6.978, 6.044], [8.375, 11.113, 4.863], [6.046, 0.389, 14.192], [12.326, 2.673, 11.435], [1.898, 2.949, 11.725], [12.117, 12.39, 3.252], [1.12, 13.224, 3.404], [6.666, 8.094, 3.811], [12.001, 12.722, 12.972], [10.252, 14.078, 6.52], [4.523, 4.941, 4.007], [2.296, 1.383, 8.138], [12.955, 8.486, 8.4], [9.523, 3.446, 8.551], [0.673, 11.471, 0.112], [7.345, 12.404, 11.603], [2.213, 9.025, 7.752], [8.594, 14.067, 2.796], [1.313, 3.773, 5.512], [4.493, 0.501, 11.197]], "Se": [[6.152, 12.387, 13.796], [11.457, 8.553, 10.23], [4.933, 9.674, 4.165], [6.9, 8.295, 1.463], [0.626, 12.787, 5.719], [8.476, 6.916, 12.54], [7.125, 11.628, 6.824], [13.683, 4.972, 4.835], [0.2, 6.644, 8.382], [1.298, 8.553, 5.177], [7.634, 1.395, 1.328], [1.047, 10.616, 2.343], [8.704, 1.365, 9.385], [2.605, 11.858, 13.099], [10.771, 14.126, 1.954], [0.081, 4.149, 10.84], [9.839, 4.087, 6.305], [14.226, 10.486, 8.183], [3.569, 9.456, 10.454], [4.676, 5.818, 10.132], [9.827, 5.693, 1.972], [4.466, 7.9, 13.336], [9.239, 3.403, 13.032], [10.47, 0.209, 12.49], [12.511, 1.253, 9.399], [3.447, 6.276, 2.361], [3.587, 2.475, 9.991], [6.382, 1.564, 12.145], [8.432, 0.887, 4.933], [3.69, 13.337, 3.728], [7.462, 8.9, 9.976], [13.532, 7.133, 2.421], [8.727, 8.771, 4.74], [11.242, 10.306, 2.158], [7.498, 11.975, 2.811], [13.882, 9.556, 13.598], [3.197, 5.128, 5.976], [1.374, 13.872, 9.176], [6.658, 5.833, 4.57], [12.813, 3.535, 1.52], [13.491, 13.341, 0.454], [10.599, 11.85, 5.304], [5.234, 13.141, 9.709], [7.106, 9.985, 12.02], [5.208, 7.9, 7.24], [12.163, 0.933, 5.451], [3.24, 4.207, 13.213], [10.449, 10.899, 12.997], [4.204, 1.335, 6.762], [11.865, 7.972, 6.346], [10.148, 12.193, 9.166], [1.179, 7.243, 11.726], [7.681, 4.762, 9.36], [6.327, 4.575, 0.635], [3.847, 0.968, 0.631], [12.149, 6.466, 13.114], [0.604, 2.942, 7.592], [11.135, 4.624, 10.009], [3.285, 11.339, 7.011], [13.343, 12.096, 11.106], [1.416, 2.118, 3.823], [5.17, 2.706, 3.456], [0.864, 1.114, 12.776]]}}, "run_times": ["melt and quench on a learned NEP in LAMMPS, and an anneal on PET-MAD-S 1.6, 6 runs (100 atoms): 695 to 2,226 s each on 4 vCPUs (AMD EPYC, Intel Xeon).", "r²SCAN+rVV10 relaxation in VASP, 6 runs (100 atoms): 314 to 1,450 s each on 16 vCPUs (AMD EPYC, Intel Xeon).", "r²SCAN response to a field in VASP, 4 runs (100 atoms): 1,008 to 1,135 s each on 16 vCPUs (Intel Xeon).", "r²SCAN+rVV10 force constants in VASP, 4 runs (100 atoms): 441 to 494 s each on 16 vCPUs (AMD EPYC, Intel Xeon).", "r²SCAN+rVV10 elastic constants in VASP, 6 runs (100 atoms): 695 to 1,020 s each on 16 vCPUs (AMD EPYC, Intel Xeon).", "HSE06 levels in VASP, 4 runs (100 atoms): 159 to 249 s each on 16 vCPUs (AMD EPYC, Intel Xeon).", "r²SCAN optical spectrum in VASP, 4 runs (100 atoms): 367 to 663 s each on 16 vCPUs (AMD EPYC, Intel Xeon)."]}